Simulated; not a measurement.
{"formula": "GaHfSe", "space_group": "P4/nmm", "property": "plasma frequency and Fermi velocity", "method": {"name": "r²SCAN", "program": "The DFT code and BoltzTraP2 26.3.1", "known_error": "In our tests on 28 metals, its plasma frequencies missed the measured ones by 13% in the median and were mostly too high, most of all in the magnets Fe and FeSn, at 1.7 and 2.6 times the measured."}, "notes": ["BoltzTraP2 interpolated the bands from 440 irreducible k-points. The sums over the Fermi surface are at 300 K, without spin–orbit coupling. The plasma frequency is Drude's, unscreened. All electrons are taken to have one mean free path λ, which isn't calculated. Correlations that make electrons heavier are left out."], "values": {"plasma_frequency_eV": 4.8, "rms_fermi_velocity_1e5_m_per_s": 6.07, "resistivity_times_mean_free_path_1e-16_ohm_m2": 16.5, "lowest_plasma_frequency_eV": 1.42, "highest_plasma_frequency_eV": 5.8, "resistivity_times_mean_free_path_along_best_axis_1e-16_ohm_m2": 11.7, "resistivity_times_mean_free_path_along_worst_axis_1e-16_ohm_m2": 83.7}, "structure": {"origin_choice": 2, "cell": {"a": 3.654, "c": 8.475}, "sites": [["Ga", "2a", 0.75, 0.25, 0], ["Hf", "2c", 0.25, 0.25, 0.2701], ["Se", "2c", 0.25, 0.25, 0.6183]], "relaxed_in": "r²SCAN", "starting_structure": "a calculated one from the Alexandria database"}, "ground_state": {"method": "r²SCAN", "program": "dft", "energy_above_hull_meV_per_atom": 66, "magnetic_order": "none"}, "notes_on_the_results": {"notes": ["The plasma frequency is 5.80 eV in the ab plane and 1.42 along c, with a root mean square of 4.80. On their own k-mesh, these sums have 0.45 states per eV and atom at the Fermi level.", "The resistivity times λ is 11.7 × 10⁻¹⁶ Ω m² in the ab plane and 83.7 along c, with a harmonic mean of 16.5."]}, "run_times": {"this_property": ["r²SCAN single point with band energies, 2 runs (6 atoms, 384 k-points): 12 s (bands at 75 k-points) and 25 s (bands at 180 k-points) on 4 vCPUs.", "r²SCAN single point with band energies, 3 runs (6 atoms, 384 k-points): from 9 s (bands at 440 k-points) to 11 s (bands at 320 k-points) on 16 vCPUs, summing to 30 s.", "BoltzTraP2, band interpolation and Boltzmann transport, 3 runs (6 atoms, 4 bands): from 6 s (75 irreducible k-points) to 7 s (180 irreducible k-points) on 4 vCPUs (Intel Xeon), summing to 19 s.", "Together these used 12 vCPU-minutes."]}}